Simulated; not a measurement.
{"formula": "Na6CeO5", "space_group": "I4mm", "property": "phonon spectrum", "method": {"name": "harmonic phonons by finite displacements in r²SCAN", "program": "The DFT code for the forces and phonopy 4.13 for the interpolation, with our own scripts for the force constants and sums", "known_error": "In our tests of r²SCAN on insulators without moments, the highest optical frequency at Γ, without any longitudinal shift, was typically 1.3% from the measured one (91 crystals) and the entropy at 298 K 1.2% (62), with nine in ten within about 6 and 4%, but one soft polar mode was 30% too low."}, "notes": ["The force constants are from frozen waves at 4 distinct wavevectors, on a superlattice that is at least 10 Å across.", "The LO–TO splitting is from Born charges and ε∞ found by perturbation theory with r²SCAN.", "The optical frequencies at Γ are without the shift of the longitudinal modes.", "The sums over the modes are given whether or not the crystal survives to each temperature, and leave out anharmonicity and thermal expansion.", "An instability between the calculated wavevectors could be missed, as could a weak one to a uniform strain.", "The Debye temperature is that of a Debye spectrum with the same mean frequency, and can lie far from the usual one, which rests on the sound waves.", "The dispersion's lines are in the reciprocal axes of the conventional cell, and run from Γ up to the wave that doubles the primitive cell. A point with * is interpolated, which is least sure for the lowest branches, and can make a real mode imaginary. At ζ = 0 the longitudinal modes have their shift for that direction.", "Wavevectors q are in the reciprocal axes of the conventional cell. After ≡ comes the shortest equivalent one.", "The remaining notes are on the crystal's structure and ground state.", "The gap in r²SCAN is typically 20 to 30% too narrow, by our tests."], "values": {"has_imaginary_modes": false, "highest_frequency_cm-1": 605, "optical_frequencies_at_gamma_cm-1": [86, 119, 138, 139, 144, 144, 167, 167, 176, 180, 184, 197, 197, 226, 231, 231, 256, 256, 271, 271, 293, 306, 309, 309, 318, 321, 321, 335, 387, 432, 436, 436, 595], "highest_longitudinal_frequency_at_gamma_cm-1": 598, "frequencies_at_zone_boundary_cm-1": {"q = (1/2, 0, 1/2)": [70, 85, 96, 112, 123, 132, 146, 146, 150, 155, 163, 169, 178, 187, 193, 199, 201, 218, 220, 243, 246, 264, 274, 282, 297, 300, 303, 305, 340, 353, 368, 430, 436, 477, 506, 601], "q = (1/2, 1/2, 0)": [71, 77, 87, 103, 127, 133, 136, 146, 150, 155, 158, 158, 196, 198, 200, 206, 220, 227, 233, 243, 248, 263, 284, 287, 305, 307, 308, 315, 331, 332, 343, 400, 419, 446, 568, 602], "q = (0, 0, 1) ≡ (1, 0, 0)": [96, 110, 110, 110, 113, 113, 131, 131, 151, 165, 172, 172, 180, 205, 210, 210, 213, 222, 222, 230, 243, 260, 260, 280, 295, 305, 305, 308, 336, 367, 367, 400, 439, 439, 538, 603]}, "dispersion_cm-1": {"(ζ, 0, 0)": {"ζ = 0": [0, 0, 0, 86, 119, 138, 139, 144, 144, 167, 168, 176, 180, 184, 197, 216, 226, 231, 233, 256, 264, 271, 293, 301, 306, 309, 309, 318, 321, 323, 335, 387, 432, 436, 580, 595], "ζ = 1/2*": [64, 76, 103, 110, 119, 120, 135, 137, 149, 152, 162, 173, 175, 194, 197, 213, 223, 235, 242, 244, 248, 267, 284, 284, 294, 307, 307, 313, 325, 337, 362, 395, 434, 435, 563, 601], "ζ = 1": [96, 110, 110, 110, 113, 113, 131, 131, 151, 165, 172, 172, 180, 205, 210, 210, 213, 222, 222, 230, 243, 260, 260, 280, 295, 305, 305, 308, 336, 367, 367, 400, 439, 439, 538, 603]}, "(ζ, ζ, 0)": {"ζ = 0": [0, 0, 0, 86, 119, 138, 139, 144, 144, 167, 168, 176, 180, 184, 197, 216, 226, 231, 233, 256, 264, 271, 293, 301, 306, 309, 309, 318, 321, 323, 335, 387, 432, 436, 580, 595], "ζ = 1/4*": [43, 46, 88, 99, 117, 129, 132, 145, 150, 158, 164, 164, 185, 188, 200, 205, 230, 232, 239, 248, 259, 273, 281, 291, 306, 309, 311, 316, 317, 325, 348, 393, 424, 443, 573, 600], "ζ = 1/2": [71, 77, 87, 103, 127, 133, 136, 146, 150, 155, 158, 158, 196, 198, 200, 206, 220, 227, 233, 243, 248, 263, 284, 287, 305, 307, 308, 315, 331, 332, 343, 400, 419, 446, 568, 602]}, "(0, 0, ζ)": {"ζ = 0": [0, 0, 0, 86, 119, 139, 144, 144, 166, 167, 167, 176, 180, 184, 197, 197, 226, 231, 231, 256, 256, 271, 271, 293, 309, 309, 318, 321, 321, 335, 363, 432, 436, 436, 518, 598], "ζ = 1/2*": [82, 82, 83, 122, 122, 125, 140, 140, 153, 155, 170, 178, 178, 181, 194, 197, 197, 198, 217, 249, 249, 257, 282, 282, 301, 301, 309, 331, 345, 349, 349, 438, 438, 478, 488, 604], "ζ = 1": [96, 110, 110, 110, 113, 113, 131, 131, 151, 165, 172, 172, 180, 205, 210, 210, 213, 222, 222, 230, 243, 260, 260, 280, 295, 305, 305, 308, 336, 367, 367, 400, 439, 439, 538, 603]}}, "density_of_states": {"bin_width_cm-1": 40, "percent_of_modes": [0, 4, 8, 16, 13, 12, 12, 13, 7, 2, 6, 2, 1, 1, 1, 3]}, "mean_frequency_cm-1": 249, "mean_frequency_by_element_cm-1": {"Na": 205, "Ce": 159, "O": 320}, "debye_temperature_of_the_mean_frequency_K": 478, "widest_gap_cm-1": 19, "branch_groups": [{"branches": 31, "range_cm-1": [0, 368], "kinetic_energy_percent": {"Na": 57, "O": 34}}, {"branches": 4, "range_cm-1": [387, 580], "kinetic_energy_percent": {"O": 89}}, {"branches": 1, "range_cm-1": [595, 605], "kinetic_energy_percent": {"O": 96}}], "zero_point_energy_meV_per_atom": 46.3, "vibrational_free_energy_meV_per_atom": {"50 K": 46, "100 K": 44, "200 K": 32, "298 K": 10, "600 K": -97, "1000 K": -297}, "vibrational_entropy_J_per_K_mol_atoms": {"50 K": 1.5, "100 K": 6.6, "200 K": 17.1, "298 K": 25.3, "600 K": 41.5, "1000 K": 53.9}, "isochoric_heat_capacity_J_per_K_mol_atoms": {"50 K": 3.9, "100 K": 11.2, "200 K": 18.9, "298 K": 21.8, "600 K": 24.1, "1000 K": 24.6}, "isochoric_specific_heat_at_298_K_J_per_g_K": 0.729, "mean_on_site_force_constant_N_per_m": {"Na": 65, "Ce": 311, "O": 115}, "rms_displacement_along_one_axis_at_298_K_Å": {"Na": 0.115, "Ce": 0.077, "O": 0.109}, "rms_displacement_along_one_axis_at_0_K_Å": {"Na": 0.065, "Ce": 0.033, "O": 0.065}, "rms_displacement_by_axis_at_298_K_Å": {"Na": {"c": 0.117, "perpendicular to c": 0.114}, "Ce": {"c": 0.088, "perpendicular to c": 0.071}, "O": {"c": 0.111, "perpendicular to c": 0.108}}}, "structure": {"cell": {"a": 7.877, "c": 5.467}, "sites": [["Na", "4b", 0, 0.5, 0], ["Na", "8c", 0.198, 0.198, 0.0981], ["Ce", "2a", 0, 0, 0.6581], ["O", "2a", 0, 0, 0.253], ["O", "8d", 0.2731, 0, 0.7565]], "relaxed_in": "r²SCAN", "starting_structure": "a calculated one, made by putting other elements into a structure from the Materials Project or the Crystallography Open Database and relaxing it with the learned potential PET-OMat"}, "ground_state": {"method": "r²SCAN", "program": "dft", "energy_above_hull_meV_per_atom": 5, "magnetic_order": "none"}, "notes_on_the_results": {"notes": ["The zone's boundary is listed only where a wave doubles the cell. The softest mode there has 70% of its kinetic energy on Ce, 15% on Na and 14% on O. Ce moves furthest."]}, "run_times": {"this_property": ["r²SCAN single point, 15 runs (12 atoms, 128 k-points): 12 to 19 s each on 4 vCPUs (AMD EPYC), summing to 3.4 min.", "r²SCAN single point, 39 runs (24 atoms, 64 k-points): 7 to 18 s each on 16 vCPUs, summing to 6.5 min.", "r²SCAN DFPT permittivity and Born charges with their ground state (12 atoms, 96 k-points, 384-point k-mesh for the field's response in a reduced basis, 640-point k-mesh for the sum of the electric susceptibility): 58 s on 16 vCPUs (AMD EPYC).", "phonopy, phonon spectrum and thermal properties from given force constants (12 atoms): 4 s on 4 vCPUs (AMD EPYC).", "phonopy, phonon density of states from given force constants (12 atoms): 3 s on 4 vCPUs (AMD EPYC).", "phonopy, phonon dispersion from given force constants (12 atoms): 2 s on 4 vCPUs (AMD EPYC).", "Together these used 2.2 vCPU-hours."]}}